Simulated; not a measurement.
{"molecule": "BMe(OiPr)", "what": "The cross section and rate for the ionisation of isopropoxo(methyl)boron by electrons, with its polarisability, in the gas", "formula": "C4H10BO", "ligands": {"Me": "methyl", "OiPr": "isopropoxo"}, "about": "Each species is calculated as one molecule in vacuum, in its lowest form found. Molecules are chosen to fill series, and some have never been made.", "series": ["The ions of MMe(OiPr), in the gas", "The ions of B(OiPr)X, in the gas", "The ions of BMeX, in the gas", "The ions of BMeₙ(OiPr), in the gas", "The ions of BMe₂₋ₙ(OiPr)ₙ, in the gas"], "method": {"structure": "The lowest form found of the neutral, a doublet, from starts that the learned potential OrbMol-v2 proposed. It was relaxed in ωB97X-D3(BJ), in PySCF.", "cross_section": "The binary-encounter-Bethe (BEB) model of Kim and Rudd (Phys. Rev. A 50, 3954), a formula with no fitted constant, on the binding and kinetic energies of Hartree–Fock orbitals from PySCF 2.15.1. Those are in def2-TZVP. The level with the largest share (100%) of the orbital that ωB97X-D3(BJ)'s ion lacks is moved to ωB97M-V's vertical ionisation energy, as is any that lies above that, and the others keep Hartree–Fock's energies, which are often too deep. The rates depend strongly on those levels, so they're rougher than the peak. It's the total over all the ions that a collision gives, but leaves out excitation followed by autoionisation. Orbitals of like energies are listed together.", "on_G₀W₀'s_levels": "The same sum, on ωB97X-D3(BJ)'s orbitals in that basis, with their binding energies from PySCF's G₀W₀ (density-fitted, by analytic continuation), and with no level moved. Each estimates a band of the photoelectron spectrum, without spin–orbit coupling, though beyond about 20 eV a real band often breaks up into satellites. Levels that DFT puts deeper than 40 eV only keep DFT's energies, and are marked so. A level's make-up is Löwdin's, in the free atoms' orbitals. Each spin has levels of its own, which only roughly stand for the ion's multiplets.", "dipole_and_polarisability": "ωB97M-V without its VV10 term, in PySCF, with all electrons in x2c-TZVPPall and diffuse functions. The polarisability is the electronic part alone, from the dipole in small static fields."}, "checks_against_measurements": ["On 13 measured peak cross sections of main-group molecules (etchants, CO2 and halides of Si, Ga, Ge and Sn), BEB on Hartree–Fock's levels is off by a mean of 1.54 Å² (20.6%), and it misses the limits that were set beforehand (20% in values, 50% in their differences, and 85% of those with the right sign). Its mean signed error is -9.8%, and its largest is 3.71 Å². Its differences between related molecules are 38% off, and 10 of the 11 that are clearly not zero have the right sign. On those 13, BEB on G₀W₀'s levels is off by 22.7%, and misses the limits too. On 7 more (alcohols, oxides of nitrogen and C2H2), which are too few to judge, the two are off by 12.5% and 20.6%, or 16.1% and 19.5% with a rough value for SiMe4.", "The rates, and the cross sections away from the peak, aren't checked.", "On 240 measured photoelectron bands up to 20 eV, of 50 small closed-shell molecules with no metal (matched in order), G₀W₀ is off by a mean of 0.24 eV (1.6%) and at most 1.0 eV, which passes the limit of 3% that was set beforehand. On 58 measured first bands of closed shells, many with heavy atoms, G₀W₀ is off by a mean of 0.15 eV (1.3%) and at most 0.5 eV, which passes the limit of 3% that was set beforehand. Radicals' aren't checked.", "On 16 measured polarisabilities (of hydrides, halides, three metallocenes and OsO4), ωB97M-V is off by a mean of 0.31 Å³ (3.6%), which passes the limit of 6% that was set beforehand, as do its trends. It had no case like this one, so this counts as unchecked."], "vertical_ionisation_energy_eV": {"ωB97M-V": 7.03, "PBE0-D3(BJ)": 7.25, "r²SCAN-D4": 7.28, "B2GP-PLYP-D3(BJ)": 7.12, "CCSD(T)": 7.14}, "Hartree–Fock_orbitals_[binding_eV,kinetic_eV,electrons]": [[8.3, 29.9, 1, "moved to the ionisation energy"], [12.5, 47.1, 2], [12.9, 37.8, 2], [13.4, 37.0, 1], [14.0, 34.7, 3], [14.7, 27.4, 3], [14.8, 26.4, 2], [15.1, 30.4, 3], [15.3, 41.9, 1], [15.8, 35.7, 1], [16.7, 38.0, 2], [17.1, 33.7, 2], [19.7, 41.0, 2], [22.2, 41.9, 2], [25.6, 34.5, 4], [28.7, 39.8, 2], [37.4, 70.3, 2], [207.2, 296.7, 2], [305.7, 435.9, 8], [559.7, 794.3, 2]], "BEB_cross_section_Å²": {"8 eV": 0.155, "10 eV": 0.474, "12 eV": 0.741, "15 eV": 1.51, "20 eV": 4.44, "30 eV": 9.01, "50 eV": 13.0, "70 eV": 14.0, "100 eV": 13.7, "200 eV": 11.0, "500 eV": 6.5, "1000 eV": 3.95}, "its_peak": {"eV": 78, "Å²": 14.0}, "BEB_rate_coefficient_for_Maxwellian_electrons_m³_per_s": {"kT = 2 eV": {"value": 5.4e-16, "with_the_methods'_highest_and_lowest_ionisation_energies": [4.7e-16, 5.4e-16]}, "kT = 3 eV": {"value": 3.1e-15, "with_the_methods'_highest_and_lowest_ionisation_energies": [2.8e-15, 3.1e-15]}, "kT = 5 eV": {"value": 1.7e-14, "with_the_methods'_highest_and_lowest_ionisation_energies": [1.7e-14, 1.7e-14]}, "kT = 10 eV": {"value": 9.1e-14, "with_the_methods'_highest_and_lowest_ionisation_energies": [8.9e-14, 9.1e-14]}}, "on_G₀W₀'s_levels": {"G₀W₀_levels_[binding_eV,kinetic_eV,electrons,make-up]": [[7.4, 30.4, 1, "49% B 2p, 23% B 2s"], [11.6, 50.1, 2, "44% O 2p, 39% C 2p"], [12.0, 41.6, 2, "38% C 2p, 34% H 1s"], [12.6, 38.0, 1, "57% C 2p"], [13.1, 36.1, 2, "54% C 2p, 26% H 1s"], [13.2, 34.2, 1, "53% C 2p, 34% H 1s"], [13.9, 34.5, 2, "49% C 2p, 25% H 1s"], [14.1, 27.1, 4, "58% C 2p, 35% H 1s"], [14.2, 37.5, 1, "40% C 2p, 27% O 2p"], [14.3, 30.6, 2, "56% C 2p, 32% H 1s"], [14.6, 34.8, 1, "42% C 2p, 22% H 1s"], [15.4, 36.5, 2, "50% C 2p, 28% O 2p"], [15.9, 32.6, 2, "60% C 2p"], [18.0, 39.0, 2, "42% C 2p, 30% O 2p"], [20.1, 43.9, 2, "26% C 2s, 24% H 1s"], [22.7, 35.4, 4, "49% C 2s, 32% H 1s"], [25.2, 41.4, 2, "54% C 2s, 20% H 1s"], [31.8, 70.6, 2, "62% O 2s"], [186.8, 296.2, 2, "99% B 1s", "DFT's"], [279.8, 435.5, 8, "99% C 1s", "DFT's"], [523.5, 793.8, 2, "100% O 1s", "DFT's"]], "BEB_cross_section_Å²": {"8 eV": 0.0811, "10 eV": 0.366, "12 eV": 0.644, "15 eV": 1.86, "20 eV": 5.27, "30 eV": 10.3, "50 eV": 14.5, "70 eV": 15.5, "100 eV": 15.1, "200 eV": 12.0, "500 eV": 7.06, "1000 eV": 4.28}, "its_peak": {"eV": 75, "Å²": 15.5}, "BEB_rate_coefficient_for_Maxwellian_electrons_m³_per_s": {"kT = 2 eV": 4.8e-16, "kT = 3 eV": 3.2e-15, "kT = 5 eV": 2e-14, "kT = 10 eV": 1e-13}, "agreement": "Its first level, at 7.41 eV, is 5% above ωB97M-V's vertical ionisation energy. Its peak is 11% above that on Hartree–Fock's levels, and its rate at kT = 3 eV is 4% above theirs."}, "in_ωB97M-V": {"dipole_moment_D": 1.27, "mean_polarisability_Å³": 11.5}, "atoms_in_ωB97X-D3(BJ)_Å": "B 0.000 0.000 0.000; C 0.344 1.237 0.904; H -0.562 1.755 1.262; H 0.939 0.918 1.775; H 0.970 1.955 0.350; C -2.340 -1.045 -2.321; C -1.546 -1.531 -1.118; C -2.302 -2.542 -0.270; O -1.244 -0.388 -0.290; H -2.588 -1.889 -2.982; H -1.758 -0.310 -2.898; H -3.277 -0.568 -1.994; H -0.590 -1.967 -1.454; H -3.237 -2.101 0.109; H -2.551 -3.433 -0.867; H -1.693 -2.858 0.591", "run_times": ["ωB97X-D3(BJ) relaxations of a neutral species, with its vibrations, and its single points in four functionals and with spin–orbit coupling, and its ions at that structure, its Hartree–Fock orbitals and its dipole in small fields, in PySCF (16 atoms): 581 s on 8 vCPUs (AMD EPYC).", "ωB97X-D3(BJ) single points of a neutral and its cation, with the neutral's Hartree–Fock orbitals and G0W0 levels, in PySCF (16 atoms): 101 s on 4 vCPUs (AMD EPYC)."]}